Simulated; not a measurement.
{"formula": "Bi3OBr7", "space_group": "P3m1", "property": "effective masses", "method": {"name": "r²SCAN+rVV10 without spin–orbit coupling or phonons, as the bare bands' conductivity masses, averaged over each edge's carriers at 300 K", "program": "The DFT code and BoltzTraP2 26.3.1", "known_error": "Without spin–orbit coupling, masses in compounds of Tl, Pb, Bi, Po or At can be far off, and in our tests on two lead chalcogenides were about four times the measured ones or more."}, "notes": ["A carrier's mass is the harmonic mean over directions.", "The distance to the next band is the least at one k-point, among the states within 0.1 eV of the edge.", "Spin–orbit coupling on its heavy atoms can change the masses markedly.", "Coordinates of k are in the reciprocal axes of the conventional cell.", "The remaining notes are on the crystal's structure and ground state.", "The gap of a halide in r²SCAN+rVV10 is typically 25 to 35% too narrow, by our tests.", "With spin–orbit coupling a gap in r²SCAN+rVV10 is usually too narrow, so it needn't be nearer the real one than the gap without."], "structure": {"cell": {"a": 7.972, "c": 6.405}, "sites": [["Bi", "3d", 0.1545, 0.8455, 0], ["O", "1a", 0, 0, 0.1114], ["Br", "1b", "1/3", "2/3", 0.726], ["Br", "3d", 0.5059, 0.4941, 0.2513], ["Br", "3d", 0.8312, 0.1688, 0.7199]], "relaxed_in": "r²SCAN+rVV10", "starting_structure": "a calculated one from the Alexandria database"}, "values": {"electron_mass_mₑ": 0.68, "electron_masses_by_direction_mₑ": {"in the ab plane": 0.46, "along c": 19}, "electron_density_of_states_mass_mₑ": 1.5, "effective_density_of_conduction_states_at_300_K_per_cm3": 4.8e+19, "conduction_bottom_at": "near k = (0, 0, 0.14)", "distance_to_the_next_conduction_band_eV": 0.92, "hole_mass_mₑ": 1.2, "hole_masses_by_direction_mₑ": {"in the ab plane": 1.2, "along c": 1.1}, "hole_density_of_states_mass_mₑ": 2.0, "effective_density_of_valence_states_at_300_K_per_cm3": 7e+19, "valence_top_at": "H", "distance_to_the_next_valence_band_eV": 0.12}, "ground_state": {"method": "r²SCAN+rVV10", "program": "dft", "energy_above_hull_meV_per_atom": 87, "magnetic_order": "none"}, "run_times": {"this_property": ["r²SCAN+rVV10 single point with band energies, 2 runs (11 atoms, 36 k-points): 9 s (bands at 1 k-point) and 16 s (bands at 27 k-points) on 4 vCPUs (Intel Xeon).", "r²SCAN+rVV10 single point with band energies, 4 runs (11 atoms, 36 k-points): from 11 s (bands at 254 k-points) to 26 s (bands at 174 k-points) on 16 vCPUs, summing to 63 s.", "BoltzTraP2, band interpolation and Boltzmann transport (11 atoms, 5 bands, 415 irreducible k-points): 4 s on 4 vCPUs (Intel Xeon).", "Together these used 19 vCPU-minutes."]}}